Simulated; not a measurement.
{"title": "H₂(g) + Cl* → H* + HCl(g), at a surface Ge atom on Cl-covered Ge(110)", "sort": "exchange with a surface group", "process": "epitaxy on Ge from the vapour, or its doping, pretreatment or contamination", "equation": "H₂(g) + Cl* → H* + HCl(g)", "surface": "Cl-covered Ge(110): unreconstructed. Each dangling bond bears Cl. That layer is crowded, so taking an atom from it also relieves strain. The site is a surface Ge atom. In the equation, * marks a group on the surface.", "molecules": ["hydrogen"], "series": [{"series": "exchange with a surface group, as the crystal changes (reaction: H₂(g) + Cl* → H* + HCl(g); face: (110); cover of the other sites: Cl)", "what_changes": "the crystal", "here": "Ge, at a surface Ge atom"}, {"series": "exchange with a surface group, as the face changes (reaction: H₂(g) + Cl* → H* + HCl(g); crystal: Ge; cover of the other sites: Cl; at a surface Ge atom)", "what_changes": "the face", "here": "(110)"}, {"series": "exchange with a surface group, as the reaction changes (crystal: Ge; face: (110); cover of the other sites: Cl; at a surface Ge atom)", "what_changes": "the reaction", "here": "H₂(g) + Cl* → H* + HCl(g)"}], "method": {"slab": "The slab has 5 atomic layers, and was built at the bulk's r²SCAN+rVV10 lattice constants. Its lowest layer is held, as is the underside's ending of H. The top's reconstruction and cover were chosen, and weren't tested against others. For this record DFT relaxed all but the 24 held atoms of the slab's 84 (Ge₆₀H₁₂Cl₁₂), in a periodic cell of 12.00 by 11.31 Å at 90° (1.36 nm²) that is 27.5 Å high.", "dft": "Plane-wave PAW DFT in our DFT code, with a cutoff of 510 eV (around which the plane waves fade out), a 2×2 mesh of k-points shifted from Γ by 0.5 and 0.5 of a step, Gaussian smearing of 0.02 eV and a dipole correction. Each gas is one molecule in a box, at the same cutoff. Structures were converged on r²SCAN+rVV10's own forces, to 0.03 eV/Å unless a doubt says otherwise, by our optimiser, in which a learned potential only chooses the next point. Each energy is then a single point with a search for lower electronic states, magnetic ones included. The values in HSE06-D3(BJ), rev-vdW-DF2, RPBE and ωB97M-V are such single points on r²SCAN+rVV10's structures, and not those methods' own minima or saddles. RPBE has no dispersion term, so can put a state that dispersion binds, as it does a large adsorbed molecule, far too high.", "search": "Paths were searched with the potential PET-MAD (PET-MAD-S 1.6, learned from r²SCAN without spin), with D3(BJ) added. From 1 choice of reacting atoms it relaxed 102 poses with the bonds half made, tried to climb from 8 of them to saddles, and drove the bonds from 10 other starts, and found 18 paths, repeats included. 3 of the lowest paths were then tried in DFT. The record gives one that runs downhill from the gas if there is one, and otherwise the lowest, preferring those without side reactions. Each saddle has a negative curvature in DFT, and was followed down on both sides. A lower path, or another reaction altogether, may exist. Any barrier between the gas and the path's start wasn't searched for in DFT.", "clusters": "A value “on a cluster” is the slab's in ωB97M-V, plus the named method's less ωB97M-V's on H11ClGe4, which is cut from each structure around the reacting atoms, with H on its 9 cut bonds. A gas is its own cluster. Those runs are our DFT code's, all-electron and scalar-relativistic, with the functionals in x2c-TZVPPall with added diffuse functions, and with no counterpoise correction. CCSD(T) is on restricted Hartree–Fock orbitals, with a frozen core and frozen natural orbitals, in x2c-TZVPPall, and MP2 adds the step to x2c-QZVPPall with diffuse functions, without extrapolating. Whatever the cluster leaves out, such as most of a molecule's binding by dispersion, stays the hybrid's. As a test of the cut, the change from r²SCAN+rVV10 to ωB97M-V in the barrier differs by 0.09 eV between cluster and slab, or 5% of that value.", "zero_point_terms": "They are harmonic, from the vibrations of 7 atoms at and around the reacting bonds, with all the others held. Each is for r²SCAN+rVV10's own states, and needn't suit a method whose value is between others.", "warnings": "The optimiser's points go through the program's interface for dynamics, which can warn of a trajectory's energy whenever the search jumps to an unrelated structure. A real change of electronic state at a given structure shows against its single point, and is then listed as a doubt."}, "known_errors": ["This sort of step hasn't been checked against measurements. Where 17 of our saddles' energies from the gas were set against experiments, mostly for small molecules on silicon and metals, r²SCAN+rVV10 was off by 0.38 eV on average (70% of their mean size), and too low in 16. On the same structures the error was 0.30 eV (55%) in rev-vdW-DF2, 0.28 eV (51%) in RPBE.", "In 94 random steps of this kind, a second search with two to four times the tries found a path more than 0.1 eV lower, or one with no barrier, in 6, where barriers averaged 1.0 eV. Six slower ones hadn't ended, and neither search can find a mechanism that wasn't among its routes.", "On our structures, mostly of non-metals, VASP's single points repeated 133 of r²SCAN+rVV10's barriers to 0.008 eV on average (1% of their mean size), and 159 reaction energies to 0.012 eV (1%). A finer k-mesh moved such values by under 0.01 eV on average (under 1%), and by 0.17 eV at most.", "Energies are electronic ones, extrapolated to no smearing, with no zero-point, thermal or entropy terms and no spin–orbit coupling. They hold for this slab and coverage, and the slab's size wasn't varied for this case."], "doubts": ["Some of these results are doubtful; see the notes after them."], "reacting_bonds": {"site_and_mechanism": "the two bonds swap partners", "bonds_to_form": ["H85–Ge8", "H86–Cl83"], "bonds_to_break": ["H85–H86", "Ge8–Cl83"]}, "outcome": "One saddle was found on the path.", "values": [{"quantity": "barrier", "definition": "The energy of the saddle less that of the adsorbed complex. The path itself starts 0.64 eV above the latter, and no barrier between those two was calculated.", "eV": {"r²SCAN+rVV10": 1.74, "CCSD(T) on a cluster": 2.13, "HSE06-D3(BJ)": 1.8, "rev-vdW-DF2": 1.62, "RPBE": 1.77, "ωB97M-V": 2.05}, "agreement": "The slab's 4 methods with dispersion span 0.43 eV, or 25% of r²SCAN+rVV10's value.", "zero_point_term_to_add_eV": {"r²SCAN+rVV10": 0.05}}, {"quantity": "saddle's energy from the gas", "definition": "The energy of the saddle less that of the reactants apart. It's negative where the saddle lies below the gas's level.", "eV": {"r²SCAN+rVV10": 1.67, "CCSD(T) on a cluster": 2.07, "HSE06-D3(BJ)": 1.79, "rev-vdW-DF2": 1.47, "RPBE": 1.74, "ωB97M-V": 1.99}, "agreement": "The slab's 4 methods with dispersion agree on the sign, and span 0.52 eV, or 31% of r²SCAN+rVV10's value. RPBE, without dispersion, has the same sign as r²SCAN+rVV10.", "zero_point_term_to_add_eV": {"r²SCAN+rVV10": 0.07}}, {"quantity": "reverse barrier", "definition": "The energy of the saddle less that of the path's end.", "eV": {"r²SCAN+rVV10": 1.69, "CCSD(T) on a cluster": 2.18, "HSE06-D3(BJ)": 1.84, "rev-vdW-DF2": 1.53, "RPBE": 1.92, "ωB97M-V": 2.08}, "agreement": "The slab's 4 methods with dispersion span 0.55 eV, or 33% of r²SCAN+rVV10's value.", "zero_point_term_to_add_eV": {"r²SCAN+rVV10": -0.03}}, {"quantity": "adsorption energy", "definition": "The energy of the adsorbed complex less that of the reactants apart. It's negative where the gas binds, before it reacts. Only places near the reacting sites were searched.", "eV": {"r²SCAN+rVV10": -0.07, "CCSD(T) on a cluster": -0.06, "HSE06-D3(BJ)": -0.01, "rev-vdW-DF2": -0.15, "RPBE": -0.03, "ωB97M-V": -0.06}, "agreement": "The slab's 4 methods with dispersion agree on the sign, and span 0.14 eV.", "zero_point_term_to_add_eV": {"r²SCAN+rVV10": 0.02}}, {"quantity": "reaction energy", "definition": "The energy of the products apart less that of the reactants apart. It's negative where the step releases energy. The surface after was relaxed from this path's end, and may not be in its lowest form.", "eV": {"r²SCAN+rVV10": 0.17, "CCSD(T) on a cluster": 0.08, "HSE06-D3(BJ)": 0.16, "rev-vdW-DF2": 0.11, "RPBE": -0.25, "ωB97M-V": 0.11}, "agreement": "The slab's 4 methods with dispersion agree on the sign, and span 0.06 eV, or 35% of r²SCAN+rVV10's value. RPBE, without dispersion, has the opposite sign to r²SCAN+rVV10.", "zero_point_term_to_add_eV": {"r²SCAN+rVV10": 0.07}}, {"quantity": "reaction energy before anything leaves", "definition": "The energy of the path's end less that of the reactants apart.", "eV": {"r²SCAN+rVV10": -0.02, "CCSD(T) on a cluster": -0.12, "HSE06-D3(BJ)": -0.05, "rev-vdW-DF2": -0.06, "RPBE": -0.18, "ωB97M-V": -0.09}, "agreement": "The slab's 4 methods with dispersion agree on the sign, and span 0.07 eV.", "zero_point_term_to_add_eV": {"r²SCAN+rVV10": 0.1}}, {"quantity": "desorption energy of what leaves", "definition": "The energy of the products apart less that of the path's end. It includes the surface's relaxation afterwards, and no barrier to it was searched for.", "eV": {"r²SCAN+rVV10": 0.19, "CCSD(T) on a cluster": 0.2, "HSE06-D3(BJ)": 0.2, "rev-vdW-DF2": 0.17, "RPBE": -0.07, "ωB97M-V": 0.19}, "agreement": "The slab's 4 methods with dispersion agree on the sign, and span 0.03 eV, or 16% of r²SCAN+rVV10's value. RPBE, without dispersion, has the opposite sign to r²SCAN+rVV10.", "zero_point_term_to_add_eV": {"r²SCAN+rVV10": -0.03}}], "rate_constants": {"about": "log₁₀ of rates in s⁻¹ over one saddle at one site, by harmonic transition-state theory. Each takes its method's energies, and r²SCAN+rVV10's quantum vibrations of the atoms that the zero-point terms cover, with those under 50 cm⁻¹ raised to that. The spread is that of the methods with dispersion. It isn't the whole error, since tunnelling, other paths, anharmonic motion and the other atoms' entropy are left out. None is given where a barrier is too low for the theory, or from a molecule that the method binds by under 3kT. They haven't been checked against measurements, and aren't rates of growth or etching.", "tables": [{"of": "From the gas over the saddle. It's for a free site and an ideal gas at 1 Torr, and holds while adsorbed molecules mostly desorb again. None is given where they would mostly fill the site.", "rates": [{"celsius": 300, "log10_per_second": {"r²SCAN+rVV10": -10.7, "CCSD(T) on a cluster": -14.2, "HSE06-D3(BJ)": -11.8, "rev-vdW-DF2": -9.0, "RPBE": -11.4, "ωB97M-V": -13.5}, "spread_in_decades": 5.2}, {"celsius": 400, "log10_per_second": {"r²SCAN+rVV10": -8.5, "CCSD(T) on a cluster": -11.5, "HSE06-D3(BJ)": -9.4, "rev-vdW-DF2": -7.0, "RPBE": -9.1, "ωB97M-V": -10.9}, "spread_in_decades": 4.5}, {"celsius": 500, "log10_per_second": {"r²SCAN+rVV10": -6.9, "CCSD(T) on a cluster": -9.5, "HSE06-D3(BJ)": -7.7, "rev-vdW-DF2": -5.6, "RPBE": -7.3, "ωB97M-V": -8.9}, "spread_in_decades": 3.9}]}, {"of": "Backwards from the path's end over the saddle. The molecule can desorb instead, so this doesn't rank gases by how readily they react.", "rates": [{"celsius": 300, "log10_per_second": {"r²SCAN+rVV10": -3.2, "CCSD(T) on a cluster": -7.5, "HSE06-D3(BJ)": -4.5, "rev-vdW-DF2": null, "RPBE": null, "ωB97M-V": -6.6}}, {"celsius": 400, "log10_per_second": {"r²SCAN+rVV10": null, "CCSD(T) on a cluster": null, "HSE06-D3(BJ)": -2.2, "rev-vdW-DF2": null, "RPBE": null, "ωB97M-V": null}}]}]}, "states": {"about": "All of these are r²SCAN+rVV10's, unless a key names another method. An atom's number is its place in the cell, and a bonded neighbour is any atom within about 1.3 times the sum of the covalent radii, which at a saddle can be a mere contact. Energies count from the surface before the step, with any arriving gas far away. An imaginary wavenumber is from DFT's curvature along a direction that the optimiser's model gave, so its size is a lower limit. Stiff vibrations are the harmonic ones above 1300 cm⁻¹, of the atoms around the reacting bonds alone. Bader's charges are left out where their basins were doubtful, and on a slab with covalent bonds between like atoms, where their signs can mislead. Löwdin's are on another scale, and are too positive by the electrons that their orbitals miss, as their mean shows. A slab's gap and edges are those of the whole thin slab at its k-points, surface states and underside included, so they aren't the material's own. Those points omit Γ, so they can overstate even the slab's gap, and serve only to compare states. Where a molecule has no bound empty level, its LUMO is a state of its box. The dipole is the whole cell's, and is positive where its positive end is on top.", "in_order": [{"state": "the surface before the step", "is": "a minimum", "lengths_Å": {"Ge8–Cl83": 2.14}, "bonded_neighbours_Å": {"Ge8": "Cl83 2.14, Ge5 2.41, Ge4 2.41, Ge20 2.43", "Cl83": "Ge8 2.14"}, "loewdin_charges_e": {"Ge8": 0.3, "Cl83": -0.18, "mean of all atoms": 0.03}, "gap_eV": {"r²SCAN+rVV10": 1.99, "HSE06-D3(BJ)": 2.4}, "band_edges_from_the_vacuum_eV": {"r²SCAN+rVV10": {"highest_filled": -6.7, "lowest_empty": -4.71}, "HSE06-D3(BJ)": {"highest_filled": -6.96, "lowest_empty": -4.56}}, "dipole_e_Å": -1.37}, {"state": "the arriving gas", "is": "a molecule of H₂", "lengths_Å": {"H85–H86": 0.74}, "stiff_vibrations_per_cm": [4431], "bonded_neighbours_Å": {"H85": "H86 0.74", "H86": "H85 0.74"}, "loewdin_charges_e": {"H85": 0.04, "H86": 0.04, "mean of all atoms": 0.04}, "homo_lumo_gap_eV": {"r²SCAN+rVV10": 10.91, "HSE06-D3(BJ)": 11.48}}, {"state": "the adsorbed complex", "is": "a minimum off the path, the lowest that was found with the gas whole, which may lie at another site", "energy_eV": -0.07, "lengths_Å": {"H85–H86": 0.74, "H86–Cl84": 3.34, "H85–Cl74": 3.43}, "stiff_vibrations_per_cm": [4417], "bonded_neighbours_Å": {"Cl74": "Ge2 2.14", "Cl84": "Ge4 2.15", "H85": "H86 0.74", "H86": "H85 0.74"}, "loewdin_charges_e": {"Cl74": -0.19, "Cl84": -0.17, "H85": 0.04, "H86": 0.04, "mean of all atoms": 0.03}, "gap_eV": {"r²SCAN+rVV10": 1.91, "HSE06-D3(BJ)": 2.32}, "dipole_e_Å": -1.38}, {"state": "the path's start", "is": "a minimum", "energy_eV": 0.57, "lengths_Å": {"H85–Ge8": 2.54, "H86–Cl83": 2.58, "H85–H86": 0.75, "Ge8–Cl83": 2.16}}, {"state": "the saddle", "is": "a saddle", "energy_eV": 1.67, "lengths_Å": {"H85–Ge8": 1.78, "H86–Cl83": 1.75, "H85–H86": 0.89, "Ge8–Cl83": 2.5}, "angles_deg": {"H86–H85–Ge8": 86, "Cl83–Ge8–H85": 71, "H85–H86–Cl83": 153, "Ge8–Cl83–H86": 50}, "imaginary_wavenumber_per_cm": 761, "stiff_vibrations_per_cm": [2369], "bonded_neighbours_Å": {"Ge8": "H85 1.78, H86 1.93, Ge4 2.42, Ge5 2.43, Ge20 2.52, Cl83 2.50", "Cl83": "Ge8 2.50", "H85": "H86 0.89, Ge8 1.78", "H86": "H85 0.89, Ge8 1.93"}, "loewdin_charges_e": {"Ge8": 0.35, "Cl83": -0.32, "H85": -0.01, "H86": 0.2, "mean of all atoms": 0.03}, "gap_eV": {"r²SCAN+rVV10": 1.82, "HSE06-D3(BJ)": 2.22}, "dipole_e_Å": -1.44}, {"state": "the path's end", "is": "a minimum", "energy_eV": -0.02, "lengths_Å": {"H85–Ge8": 1.52, "H86–Cl83": 1.28, "H85–H86": 2.8, "Ge8–Cl83": 4.2}, "stiff_vibrations_per_cm": [2169, 2931], "bonded_neighbours_Å": {"Ge8": "H85 1.52, Ge4 2.40, Ge5 2.40, Ge20 2.41", "Cl83": "H86 1.28", "H85": "Ge8 1.52", "H86": "Cl83 1.28"}, "loewdin_charges_e": {"Ge8": 0.11, "Cl83": -0.18, "H85": 0.03, "H86": 0.27, "mean of all atoms": 0.03}, "gap_eV": {"r²SCAN+rVV10": 1.95, "HSE06-D3(BJ)": 2.36}, "dipole_e_Å": -1.35}, {"state": "the surface after the step", "is": "a minimum", "lengths_Å": {"H85–Ge8": 1.52}, "stiff_vibrations_per_cm": [2158], "bonded_neighbours_Å": {"Ge8": "H85 1.52, Ge5 2.40, Ge4 2.41, Ge20 2.41", "H85": "Ge8 1.52"}, "loewdin_charges_e": {"Ge8": 0.11, "H85": 0.04, "mean of all atoms": 0.03}, "gap_eV": {"r²SCAN+rVV10": 1.95, "HSE06-D3(BJ)": 2.36}, "band_edges_from_the_vacuum_eV": {"r²SCAN+rVV10": {"highest_filled": -6.63, "lowest_empty": -4.68}, "HSE06-D3(BJ)": {"highest_filled": -6.87, "lowest_empty": -4.51}}, "dipole_e_Å": -1.31}, {"state": "the leaving gas", "is": "a molecule of HCl", "lengths_Å": {"H86–Cl83": 1.28}, "stiff_vibrations_per_cm": [2971], "bonded_neighbours_Å": {"Cl83": "H86 1.28", "H86": "Cl83 1.28"}, "loewdin_charges_e": {"Cl83": -0.19, "H86": 0.28, "mean of all atoms": 0.05}, "homo_lumo_gap_eV": {"r²SCAN+rVV10": 7.77, "HSE06-D3(BJ)": 8.29}}]}, "structures": {"about": "Positions in Å of the reacting groups and the atoms that hold them, with the vacuum along +z. The slab is periodic in its plane, so two bonded atoms may be printed a cell apart. The minima and saddles are r²SCAN+rVV10's.", "the path's start": "Ge4 2.00 4.23 15.08; Ge5 6.04 4.25 15.09; Ge8 4.03 5.54 15.20; Ge20 4.00 7.07 13.26; Cl83 4.02 6.19 17.26; H85 1.98 7.06 15.27; H86 2.02 7.24 16.00", "the saddle": "Ge4 1.98 4.27 15.11; Ge5 6.03 4.29 15.13; Ge8 3.99 5.60 15.34; Ge20 4.01 6.97 13.23; Cl83 4.08 5.51 17.84; H85 3.61 7.22 15.98; H86 3.72 6.85 16.78", "the path's end": "Ge4 2.06 4.33 15.14; Ge5 5.94 4.33 15.14; Ge8 4.00 5.75 15.18; Ge20 4.00 7.06 13.15; Cl83 4.04 6.67 19.28; H85 4.00 6.57 16.45; H86 3.93 7.89 18.92"}, "notes_on_the_results": {"doubts": ["The path's start lies 0.64 eV above the adsorbed complex. No path up to it was converged, so a higher saddle may lie there. Or a much easier way may start from that complex."]}, "run_times": ["relaxations with the learned potential PET-MAD and D3(BJ) (84 atoms): 39 s on 8 vCPUs (AMD EPYC).", "search for the step's paths with the learned potential PET-MAD and D3(BJ) (86 atoms): 1,300 s on 16 vCPUs (AMD EPYC).", "r²SCAN+rVV10 relaxation in our DFT code, with the learned potential PET-MAD choosing the steps, 3 runs (84 to 86 atoms): 72 to 139 s each on 16 vCPUs (AMD EPYC).", "r²SCAN+rVV10 single point in our DFT code, with a search for lower electronic states, 6 runs (84 to 86 atoms): 126 to 287 s each on 16 vCPUs (AMD EPYC, Intel Xeon).", "r²SCAN+rVV10 relaxation of a molecule in our DFT code, with the learned potential PET-MAD choosing the steps, 2 runs (2 atoms): 15 to 41 s each on 8 vCPUs (AMD EPYC, Intel Xeon).", "r²SCAN+rVV10 single point of a molecule in our DFT code, with a search for lower electronic states, 2 runs (2 atoms): 18 to 53 s each on 8 vCPUs (AMD EPYC, Intel Xeon).", "r²SCAN+rVV10 search for saddles and their ends in our DFT code, with the learned potential PET-MAD choosing the steps (86 atoms): 1,156 s on 16 vCPUs (AMD EPYC).", "rev-vdW-DF2 single point of a molecule in our DFT code, with a search for lower electronic states, 2 runs (2 atoms): 9 to 12 s each on 8 vCPUs (AMD EPYC, Intel Xeon).", "RPBE single point of a molecule in our DFT code, with a search for lower electronic states, 2 runs (2 atoms): 6 to 7 s each on 8 vCPUs (AMD EPYC, Intel Xeon).", "HSE06-D3(BJ) single point of a molecule in our DFT code, with a search for lower electronic states, 2 runs (2 atoms): 9 to 28 s each on 8 vCPUs (AMD EPYC, Intel Xeon).", "ωB97M-V single point of a molecule in our DFT code, with a search for lower electronic states, 2 runs (2 atoms): 22 to 42 s each on 8 vCPUs (AMD EPYC).", "rev-vdW-DF2 single point in our DFT code, with a search for lower electronic states (84 atoms): 103 s on 16 vCPUs (AMD EPYC).", "RPBE single point in our DFT code, with a search for lower electronic states (84 atoms): 72 s on 16 vCPUs (AMD EPYC).", "HSE06-D3(BJ) single point in our DFT code, with a search for lower electronic states (84 atoms): 20 s on one H200.", "ωB97M-V single point in our DFT code, with a search for lower electronic states (84 atoms): 62 s on one H200.", "rev-vdW-DF2 single points on 4 structures in our DFT code, with a search for lower electronic states (86 atoms): 300 s on 16 vCPUs (AMD EPYC).", "RPBE single points on 4 structures in our DFT code, with a search for lower electronic states (86 atoms): 283 s on 16 vCPUs (AMD EPYC).", "HSE06-D3(BJ) single points on 4 structures in our DFT code, with a search for lower electronic states (86 atoms): 81 s on one H200.", "ωB97M-V single points on 4 structures in our DFT code, with a search for lower electronic states (86 atoms): 235 s on one H200.", "r²SCAN+rVV10 force constants by finite differences in our DFT code, 5 runs (84 to 86 atoms): 430 to 718 s each on 16 vCPUs (AMD EPYC).", "r²SCAN+rVV10 force constants by finite differences in our DFT code, 2 runs (2 atoms): 22 to 32 s each on 8 vCPUs (AMD EPYC, Intel Xeon).", "single points of a molecule or a capped cluster in HSE06-D3(BJ), ωB97M-V, r²SCAN+rVV10, in a triple-zeta basis, in our DFT code, 7 runs (2 to 16 atoms): 4 to 17 s each on 8 vCPUs (AMD EPYC, Intel Xeon).", "CCSD(T) of a molecule or a capped cluster in a triple-zeta basis, with MP2 in a quadruple-zeta one, in our DFT code, 5 runs (14 to 16 atoms): 32 to 117 s each on 16 vCPUs (AMD EPYC, Intel Xeon).", "CCSD(T) of a molecule or a capped cluster in a triple-zeta basis, with MP2 in a quadruple-zeta one, in our DFT code, 2 runs (2 atoms): 4 to 5 s each on 8 vCPUs (AMD EPYC, Intel Xeon)."]}